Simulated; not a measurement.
{"formula": "GaAl4Sb5", "space_group": "Imm2", "property": "doping limits", "method": {"name": "r²SCAN+rVV10 supercells of the charged native defects, at one k-point, corrected for their size, and set against HSE06's band edges", "program": "VASP 6.6.1, with our DFT code for the band edges and the permittivity, and pydefect 0.10.1 for the correction", "known_error": "Where two crystals' limits differed by 0.75 eV or more, the one with the lower value had reached the higher measured carrier density in 26 of 26 p-type pairs, mostly against three oxides, and 36 of 47 n-type ones, and in wide gaps the limits can be too hopeful by 0.7 eV or more."}, "notes": ["The limits are from vacancies of Ga, Al and Sb; interstitial Ga, Al and Sb; the antisites Sb on Ga, Sb on Al, Ga on Sb, Ga on Al and Al on Sb. Net charges are in brackets, with any spin. With its electrons paired, each is taken at its usual charges, or, if it has none, at growing charges of both signs, up to one that is too great for it, and beyond 4 only as far as its ions' full charges lead. Unpaired electrons are tried where one of those states has a level for them. A listed state needn't be the defect's stable one anywhere in the gap, and at a high charge may include carriers that the host traps beside it. The supercell has 50 atoms, and its images lie 10.7 Å apart. There, at one mean-value k-point, away from Γ, VASP relaxed 67 defect structures with PBEsol, and then, with r²SCAN+rVV10, each defect's best at each charge that it held. A relaxation stops, often at its first step in the second functional, once it is predicted to gain under 4 meV more in the first or 8 meV in the second, and that gain is counted. One that runs out of steps may have up to 50 meV left. The size correction (after Kumagai and Oba) uses a static permittivity of 12.2 to 12.3 by axis.", "A limit is the Fermi level at which the first of these native defects costs nothing, and says nothing of whether a dopant dissolves or is shallow.", "The remaining notes are on the crystal's structure and ground state.", "The gap in r²SCAN+rVV10 is typically 20 to 30% too narrow, by our tests.", "With spin–orbit coupling a gap in r²SCAN+rVV10 is usually too narrow, so it needn't be nearer the real one than the gap without."], "caution": "Some of these results are doubtful; see the notes after them.", "values": {"host_band_gap_eV": 1.6, "p_type_limit_above_valence_band_eV": -0.58, "n_type_limit_below_conduction_band_eV": 0.05, "growth_for_these_limits": "the best for each doping"}, "structure": {"cell": {"a": 4.35, "b": 21.729, "c": 6.142}, "sites": [["Ga", "2a", 0, 0, 0], ["Al", "4d", 0, 0.1996, 0.0005], ["Al", "4d", 0, 0.4004, 0.0001], ["Sb", "2b", 0, 0.5, 0.7476], ["Sb", "4d", 0, 0.0994, 0.7503], ["Sb", "4d", 0, 0.2999, 0.7506]], "relaxed_in": "r²SCAN+rVV10", "starting_structure": "a calculated one from the Materials Project"}, "ground_state": {"method": "r²SCAN+rVV10", "program": "our DFT code", "energy_above_hull_meV_per_atom": 1, "magnetic_order": "none"}, "notes_on_the_results": {"notes": ["Aligned by the mean electrostatic potential, HSE06's valence-band top lies 0.19 eV below r²SCAN+rVV10's, and its conduction-band bottom 0.15 eV above r²SCAN+rVV10's, whose gap is 1.26 eV with the supercell's settings. These values leave out spin–orbit coupling, which narrows the ground state's gap by 0.22 eV. The chemical potentials are bounded by the crystal's competing phases, calculated in our DFT code with r²SCAN+rVV10 at 0 K. Any lower form of its own formula is ignored. These energies put the crystal 1 meV per atom above its competing phases of other formulas, which is within the functional's error, so it is taken as level with them, which narrows the chemical potentials' range or fixes them.", "p-type limit: −0.58 eV, counted from the valence-band top into the gap, and so inside the band. Only with the Fermi level there would Sb on Al (2+) cost nothing. This is with chemical potentials, counted from the elements at 0 K, of 0.00 eV for Ga, −0.06 eV for Al and −0.41 eV for Sb, in equilibrium with elemental Ga, solid AlSb from the Materials Project and solid GaSb from the Materials Project.", "In that growth, with the Fermi level at the valence-band top, the formation energies, in the order in which the donors would pin it, are 1.17 eV for Sb on Al (2+), 1.19 eV for Sb on Ga (2+), 2.11 eV for interstitial Al (3+), 0.87 eV for interstitial Ga (+), 1.74 eV for interstitial Al (2+, spin 1/2), 2.85 eV for the Sb vacancy (3+), 3.01 eV for interstitial Sb (3+), 2.96 eV for the Sb vacancy (2+, spin 1/2), 1.52 eV for interstitial Al (+), 3.20 eV for interstitial Sb (2+, spin 1/2), 1.60 eV for Sb on Al (+, spin 1/2), 1.61 eV for Sb on Ga (+, spin 1/2), 2.41 eV for the Sb vacancy (+) and 3.08 eV for interstitial Sb (+). Where a defect costs more at a greater charge, by these energies it never takes that charge with the Fermi level in the gap. Sb on Al (2+) has 4 Sb at 2.84 Å, where Al had 4 Sb at 2.66 Å.", "n-type limit: 0.05 eV, counted from the conduction-band bottom into the gap. With the Fermi level there, the Al vacancy (3−) and Ga on Sb (2−) cost nothing. By HSE06's edges that is too near the edge to tell whether n-type doping is hindered. This is with chemical potentials, counted from the elements at 0 K, of −0.22 eV for Ga, −0.28 eV for Al and −0.20 eV for Sb, in equilibrium with solid AlSb from the Materials Project and solid GaSb from the Materials Project.", "In that growth, with the Fermi level at the conduction-band bottom, the formation energies, in the order in which the acceptors would pin it, are −0.14 eV for the Al vacancy (3−), −0.09 eV for Ga on Sb (2−), −0.11 eV for the Ga vacancy (3−), 0.50 eV for Al on Sb (2−), 0.62 eV for the Al vacancy (2−, spin 1/2), 0.63 eV for the Ga vacancy (2−, spin 1/2), 0.96 eV for the Sb vacancy (3−), 1.77 eV for the Sb vacancy (4−, spin 1/2), 1.82 eV for the Sb vacancy (2−, spin 1/2), 0.93 eV for Ga on Sb (−, spin 1/2), 1.48 eV for Al on Sb (−, spin 1/2), 4.45 eV for interstitial Sb (3−), 4.13 eV for interstitial Sb (2−, spin 1/2), 2.28 eV for the Sb vacancy (−) and 2.68 eV for interstitial Sb (−). Where a defect costs more at a greater charge, by these energies it never takes that charge with the Fermi level in the gap. Around the Al vacancy (3−), its 4 nearest Sb (at first 2.66 Å away) move about 0.3 Å inwards.", "Interstitial Ga (3+) and interstitial Ga (2+) are left out, since each doesn't hold that charge here, and takes electrons from the valence band or from distant atoms. Ga on Al (2−) and Ga on Al (−) are left out, since each doesn't hold that charge here, and gives electrons to the conduction band or to distant atoms. Whether a defect holds a charge was tested only in PBEsol or r²SCAN, so a state that is left out might be held with the Fermi level between r²SCAN's band edge and HSE06's. Both limits lie beyond r²SCAN's own band edges, so such a state could pin the Fermi level sooner. A hole or an electron in a wide orbital that is made of a band's own states is taken to move with that band's edge from r²SCAN to HSE06. The formation energies above include that change, which is 0.19 eV for the Sb vacancy (2+, spin 1/2), 0.39 eV for interstitial Al (3+), 0.19 eV for interstitial Al (2+, spin 1/2), 0.19 eV for the Sb vacancy (2−, spin 1/2), 0.15 eV for the Sb vacancy (4−, spin 1/2), 0.19 eV for the Ga vacancy (2−, spin 1/2), 0.19 eV for the Al vacancy (2−, spin 1/2), 0.19 eV for Ga on Sb (−, spin 1/2) and 0.19 eV for Al on Sb (−, spin 1/2)."]}, "run_times": {"this_property": ["Our DFT code, r²SCAN single point, 2 runs (10 atoms): 7 s (36 k-points) and 18 s (200 k-points) on 4 vCPUs (Intel Xeon).", "Our DFT code, r²SCAN single point with band energies, 4 runs (10 atoms): from 9 s (36 k-points, bands at 10 k-points) to 20 s (36 k-points, bands at 62 k-points) on 4 vCPUs, summing to 60 s.", "Our DFT code, HSE06 single point with band energies (10 atoms, 64 k-points, bands at 3 k-points): 2.0 min on 16 vCPUs (AMD EPYC).", "Our DFT code, r²SCAN DFPT Γ-point phonons, permittivity and Born charges with their ground state (10 atoms, 64 k-points, 432-point k-mesh for the density and further k-points of its own for the field's response): 2.0 min on 16 vCPUs (AMD EPYC).", "pydefect, finite-size charge corrections, 96 runs: 2 to 3 s each on 4 vCPUs, summing to 3.5 min.", "Its runs, timed or not, include those on the perfect crystal, and any on an element, but not those behind its hull of competing phases."]}}